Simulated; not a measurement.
{"formula": "MgCo3MnO8", "space_group": "C2", "property": "relaxed structure and formation energy", "method": {"name": "r²SCAN+U (U = 2.3 eV on Co and 1.7 eV on Mn)", "program": "dft", "known_error": "On oxides and halides with a U in our tests, it missed measured formation enthalpies by 0.03 eV per atom and volumes by 1% on average. Its competing phases and elements may have used one too. Put on one zero, their energies agreed within 0.13 meV per atom in nine of ten, but about one magnetic run in fifty ended in another state."}, "notes": ["A learned potential took the relaxation's first steps, and DFT finished it. No distortion of lower symmetry was looked for, except any that an order of spins or orbitals brings, so the crystal may be unstable against one.", "The hull is built from a list of measured and predicted phases of these elements, in the same method. Most of those were relaxed by a learned potential and then loosely by DFT, which in a few left the potential's cell as it was.", "The energies of the metals with a U, and of O₂, F₂ and Cl₂, each have a shift that is fitted to measured formation enthalpies.", "A label such as Co1 counts that element's sites, in the structure's order.", "The formation energy is relative to hcp Mg, Co's fitted energy, Mn's fitted energy and O₂'s fitted energy.", "The relaxed crystal is itself among the listed phases, one from the Materials Project.", "Its gap is called direct or indirect in the zone of the magnetic cell, which is twice as large as the crystal's primitive cell and folds its bands.", "In our tests on oxides, the gap in r²SCAN with a U missed measured ones by 0.5 eV on average, and was about as often too wide as too narrow.", "r²SCAN+U can choose the wrong magnetic order, or give one to a crystal that really has none."], "caution": "Some of these results are doubtful; see the notes after them.", "values": {"formation_energy_eV_per_atom": -1.545, "energy_above_hull_meV_per_atom": 79, "band_gap_eV": 1.36, "gap_is_direct": true, "least_direct_gap_eV": 1.36, "density_g_per_cm3": 4.8, "volume_Å3_per_atom": 10.21, "magnetic_order": "antiferromagnetic", "kind_of_order_is_decided_in_this_method": true, "net_moment_μB_per_formula_unit": 0.0, "dimensions_of_bonding": 3, "is_polar": true, "nearest_neighbours_Å": {"Co–O": 1.85, "Mn–O": 1.88, "Mg–O": 2.08}, "neighbours": {"Mg": "6 O (2 at 2.08, 2 at 2.12 and 2 at 2.20 Å) [MgO₆ octahedron, angles 78 to 102°]", "Co1 and Co2": "6 O at 1.85 to 1.92 Å [CoO₆ octahedron, angles 84 to 102°]", "Mn": "6 O (2 at 1.88, 2 at 1.91 and 2 at 1.92 Å) [MnO₆ octahedron, angles 84 to 98°]", "O1 and O4": "2 Co at 1.90 to 1.92 Å, 1 Mn at 1.91 to 1.92 Å and 1 Mg at 2.08 to 2.20 Å", "O2": "3 Co at 1.90 Å and 1 Mg at 2.12 Å", "O3": "2 Co at 1.85 and 1.87 Å and 1 Mn at 1.88 Å"}, "shortest_distances_of_other_pairs_Å": {"Mg–Co": 2.56, "Co–Mn": 2.75, "Co–Co": 2.77, "Mg–Mn": 3.67}, "lowest_mixture_of_other_formulas": [{"formula": "Co3O4", "space_group": "Fd-3m", "share_of_atoms": 0.419, "formation_energy_eV_per_atom": -1.309, "structure_is_from": "the Materials Project"}, {"formula": "Mg2Mn3O8", "space_group": "R-3m", "share_of_atoms": 0.333, "formation_energy_eV_per_atom": -2.27, "structure_is_by_analogy": true}, {"formula": "MgCo2O4", "space_group": "Fd-3m", "share_of_atoms": 0.179, "formation_energy_eV_per_atom": -1.78, "structure_is_from": "the Materials Project"}, {"formula": "O2", "share_of_atoms": 0.068}], "energy_above_that_mixture_meV_per_atom": 79}, "structure": {"cell": {"a": 9.68, "b": 5.608, "c": 6.811, "beta": 134.11}, "sites": [["Mg", "2a", 0, 0, 0], ["Co", "2b", 0, 0.7515, 0.5], ["Co", "4c", 0.2395, 0.496, 0.4756], ["Mn", "2b", 0, 0.2427, 0.5], ["O", "4c", 0.0661, 0.2331, 0.2936], ["O", "4c", 0.0677, 0.7589, 0.2967], ["O", "4c", 0.1788, 0.9928, 0.7047], ["O", "4c", 0.1841, 0.4975, 0.6942]], "relaxed_in": "r²SCAN+U (U = 2.3 eV on Co and 1.7 eV on Mn)", "before_relaxation": {"source": "a calculated one from the Materials Project", "space_group": "C2", "cell": {"a": 9.777, "b": 5.675, "c": 6.924, "beta": 134.4}, "sites": [["Mg", "2a", 0, 0, 0], ["Co", "2b", 0, 0.7496, 0.5], ["Co", "4c", 0.2393, 0.494, 0.4755], ["Mn", "2b", 0, 0.241, 0.5], ["O", "4c", 0.066, 0.2312, 0.2933], ["O", "4c", 0.067, 0.7571, 0.2973], ["O", "4c", 0.1807, 0.989, 0.7048], ["O", "4c", 0.1859, 0.4967, 0.6948]]}}, "notes_on_the_results": {"notes": ["Through its 6 O, Mg shares faces with 2 Co, and corners with 8 Co and 4 Mn. Through its 6 O, Co1 shares edges with 4 Co and 2 Mn, and corners with 4 Mg. Through its 6 O, Co2 shares a face with 1 Mg, edges with 4 Co and 2 Mn, and corners with 2 Mg. Through its 6 O, Mn shares edges with 6 Co, and corners with 4 Mg.", "Another structure of this formula, one from the Materials Project in space group Cm, lies 11 meV per atom below the crystal. That structure has a formation energy of −1.556 eV per atom and 10.1 Å³ per atom, and is listed with 13 atoms in its primitive cell. On its own mesh of k-points, that structure's gap is 1.4 eV in r²SCAN+U (a full calculation may find another magnetic order, and a gap that differs by about 1 eV).", "Occupations of the d shells' natural orbitals, out of 1 for each spin, with U = 2.3 eV on Co and 1.7 eV on Mn: Co1, majority 1.00 × 3, 0.57, 0.55 and minority 1.00, 0.99, 0.42, 0.38, 0.17; Co2, 0.99 × 2, 0.98, 0.35, 0.34 in both spins; Mn, majority 0.99 × 3, 0.50, 0.49 and minority 0.33, 0.32, 0.12, 0.11 × 2.", "The electrons with a U may settle in several states, and this is the lowest that a search found in this cell."]}, "run_times": {"relaxation_and_ground_state": ["The learned potential PET-OMat, first guess at the structure, which DFT may not use (13 atoms): 8 s on 4 vCPUs (Intel Xeon).", "r²SCAN+U single point, 20 runs: from 14 s (13 atoms, 4×4×4 k-mesh, light settings) to 74 s (13 atoms, 4×4×4 k-mesh, spin-polarised) on 4 vCPUs (AMD EPYC), summing to 15 min.", "r²SCAN+U single point, 15 runs (spin-polarised): from 14 s (26 atoms, 24 k-points, light settings) to 61 s (26 atoms, 160 k-points) on 16 vCPUs (AMD EPYC), summing to 7.9 min.", "r²SCAN+U search for the lowest filling of the orbitals, 3 runs (spin-polarised, light settings): from 45 s (26 atoms, 12 k-points) to 13 min (13 atoms, 18 k-points) on 4 vCPUs (AMD EPYC), summing to 17 min.", "r²SCAN+U relaxation, 3 runs (13 atoms, spin-polarised): from 16 s (4×4×4 k-mesh, 6 steps) to 5.4 min (256 k-points, 26 steps) on 16 vCPUs (AMD EPYC), summing to 6.2 min.", "r²SCAN+U single point with band energies, 3 runs (26 atoms, 160 k-points, spin-polarised): from 53 s (bands at 24 k-points) to 1.9 min (bands at 154 k-points) on 16 vCPUs (AMD EPYC), summing to 3.9 min.", "Together these used 6.9 vCPU-hours."]}}